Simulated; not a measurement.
{"material": "Pt₃Pb on Si(111)", "family": "metallic compounds on silicon and germanium", "design": {"semiconductor": "Si", "face": "(111)", "contact": "Pt3Pb"}, "name": "Pt₃Pb on Si(111)", "semiconductor": "Si", "semiconductor_face": "(111)", "contact": "Pt3Pb", "contact_structure": "relaxed from COD 1523554", "contact_space_group": "Pm-3m", "spin": "none, so any magnetic order is left out", "terminating_element": null, "segregated_element": null, "method": "Periodic cells of alternating semiconductor and contact, each with two interfaces and its own orientation of the contact, which takes the strain. The learned potential PET-MAD chose each cell's endings and arrangement. Our DFT code then relaxed all but the semiconductor's middle in r²SCAN (PAW, 480 eV). A barrier joins r²SCAN's Fermi level to the bulk's HSE06 band edges through the electrostatic potential in that middle, with spin–orbit coupling in the valence edge. It and the interface energy are means of the cell's two interfaces. The interface energy is against the bulk semiconductor and the strained contact, whose strain energy is the learned potential's, at the chemical potentials given, which are in the middle of any range that is left free, and against the pure element for any added atoms. That with no reservoir has each cell at the potentials that favour it least, of those that the two crystals allow. A relaxation has settled once its forces are under 0.12 eV/Å and the next step promises under 0.03 eV, or once they are under 0.35 eV/Å and two steps have gained under 0.03 eV.", "check_against_measurements": {"summary": "This method failed its comparison with measurements on such contacts. Against published barriers of 12 compound contacts on Si and Ge, half of them sputtered nitrides and most with one reading, it was 0.30 eV off (root mean square). The difference between two contacts was 0.36 eV off, which is worse than the 0.26 eV of predicting none, and had the right sign in only 7 of 18 pairs that differ by 0.2 eV or more. Three of the nitrides, including the worst miss, had an amorphous layer at the interface, which the calculation lacks, but it fails without them too. SiGe and interface energies are unchecked. So these values are this method's, and aren't known to be a real contact's.", "properties": {}}, "notes": ["every interface is clean and at 0 K; the search lets the outer 3 to 4 Å of each crystal mix, which for a reactive metal can take up most or all of the contact, as that may be only 11 Å thick", "the search is short and can miss the lowest arrangement, and the barriers have no image lowering or band bending", "the k-mesh is shifted to leave out the zone's centre, so states at a band's very edge aren't sampled; a negative barrier means that the Fermi level lies in the band, and its size is rough", "VASP supplied the band edges' small steps from the k-mesh to the true extrema, and the spin–orbit shift"], "caution": "Some of these results are doubtful; see the notes after them.", "electron_barrier_eV": 0.68, "hole_barrier_eV": 0.44, "hse06_band_gap_eV": 1.12, "interface_energy_J_per_m2": -2.3, "interface_energy_with_no_reservoir_J_per_m2": -2.27, "values_are": "means over the cells", "cells_without_a_result": 0, "barrier_standard_error_eV": 0.14, "barrier_standard_error_is": "from the 0.14 eV by which such a contact's cells usually scatter", "chemical_potentials_against_the_elements_eV": {"Si": 0.0, "Pt": -0.08, "Pb": -0.24}, "cells": [{"contact_face": "(111)", "contact_strains_percent": [1.5, 1.5], "area_angstrom2": 89.7, "formula": "Pb17Pt55Si119", "electron_barrier_eV": 0.68, "hole_barrier_eV": 0.44, "interface_energy_J_per_m2": -2.3, "k_mesh": [4, 4, 1], "largest_force_eV_per_angstrom": 0.083, "relaxation_settled": true, "thickest_mixed_layer_angstrom": 7.7, "contact_atoms": 72, "contact_atoms_over_3.6_angstrom_from_the_semiconductors": 18, "structure_from_the_learned_potential": {"lattice_angstrom": [[-1.923, 9.993, 0.0], [-7.693, -6.662, 0.0], [-0.261, 1.973, 40.907]], "species": ["Si", "Pb", "Pb", "Pb", "Pb", "Pb", "Pt", "Pt", "Pt", "Pt", "Pt", "Pt", "Pt", "Si", "Si", "Si", "Si", "Pt", "Si", "Pb", "Pt", "Si", "Pt", "Si", "Si", "Pt", "Pt", "Pt", "Si", "Si", "Si", "Pt", "Si", "Pt", "Pt", "Pt", "Pt", "Si", "Pt", "Si", "Si", "Si", "Si", "Si", "Si", "Si", "Si", "Si", "Si", "Si", "Si", "Si", "Si", "Si", "Si", "Si", "Si", "Si", "Si", "Si", "Si", "Si", "Si", "Si", "Si", "Si", "Si", "Si", "Si", "Si", "Si", "Si", "Si", "Si", "Si", "Si", "Si", "Si", "Si", "Si", "Si", "Si", "Si", "Si", "Si", "Si", "Si", "Si", "Si", "Si", "Si", "Si", "Si", "Si", "Si", "Si", "Si", "Si", "Si", "Si", "Si", "Si", "Si", "Si", "Si", "Si", "Si", "Si", "Si", "Si", "Si", "Si", "Si", "Si", "Si", "Si", "Si", "Si", "Si", "Si", "Si", "Si", "Si", "Si", "Si", "Si", "Si", "Si", "Si", "Pt", "Si", "Si", "Pt", "Si", "Si", "Pt", "Pt", "Pt", "Pt", "Si", "Si", "Pt", "Pt", "Pb", "Pt", "Si", "Pt", "Si", "Si", "Pt", "Si", "Pt", "Pb", "Si", "Pt", "Si", "Pt", "Pt", "Si", "Si", "Pt", "Pb", "Pb", "Pt", "Pb", "Pt", "Si", "Pb", "Pb", "Pb", "Pt", "Pt", "Pt", "Pt", "Pt", "Pt", "Pt", "Pt", "Pt", "Pb", "Pb", "Pb", "Pt", "Pt", "Pt", "Pt", "Pt", "Pt", "Pt", "Pt", "Pt"], "cartesian_positions_angstrom": [[-7.162, -2.669, -18.425], [-3.316, 8.198, -17.865], [-8.616, 3.827, -17.788], [-5.301, 2.892, -17.926], [-4.457, -0.318, -17.74], [-2.361, 4.593, -17.513], [-2.95, 1.953, -16.786], [-5.561, 7.369, -16.071], [-6.389, -1.714, -16.334], [-7.819, -4.043, -16.275], [-2.903, 6.483, -15.558], [-6.714, 3.842, -15.629], [-1.35, 0.051, -15.499], [-8.177, -0.49, -15.354], [-5.573, -3.758, -15.134], [-4.965, 5.306, -14.926], [-1.956, 2.47, -14.707], [-8.625, 1.753, -14.646], [-7.001, -5.821, -14.629], [-4.99, -0.358, -14.271], [-4.279, 3.111, -14.189], [-3.993, 8.228, -14.16], [-7.968, -2.377, -13.849], [-2.561, 4.895, -13.794], [-6.534, 2.289, -13.712], [-3.931, -3.195, -13.232], [-2.668, 0.866, -13.138], [-6.479, -4.447, -12.833], [-1.842, 7.876, -12.502], [-6.798, -1.436, -11.917], [-0.862, 1.767, -11.809], [-4.18, 4.686, -11.825], [-3.676, 2.33, -11.672], [-2.149, -1.446, -11.71], [-5.617, 0.799, -11.597], [-1.574, 5.628, -11.61], [-7.838, 2.759, -11.624], [-6.494, 5.108, -11.504], [-5.411, -2.862, -10.688], [-0.408, -0.178, -10.615], [-7.756, 0.525, -10.576], [-1.892, 3.473, -10.554], [-3.576, 6.577, -10.563], [-4.158, -0.82, -10.531], [-5.697, 3.07, -10.505], [-5.732, -3.267, -8.407], [-3.864, -0.066, -8.28], [-0.049, -0.005, -8.278], [-7.695, 0.078, -8.247], [-1.907, 3.33, -8.219], [-3.817, 6.64, -8.222], [-5.752, 3.314, -8.187], [-7.712, 4.486, -7.527], [-7.656, -2.194, -7.503], [-1.958, 1.094, -7.479], [-3.836, -2.253, -7.432], [-1.928, 7.795, -7.44], [-5.744, 1.09, -7.439], [-3.825, 4.435, -7.442], [-7.693, -2.221, -5.104], [-1.923, 7.773, -5.104], [-5.77, 1.11, -5.104], [-7.693, 4.442, -5.104], [-1.923, 1.11, -5.104], [-3.846, 4.442, -5.104], [-3.846, -2.221, -5.104], [-5.77, -1.11, -4.318], [-7.693, 2.221, -4.318], [-3.846, 2.221, -4.318], [-5.77, 5.552, -4.318], [-7.693, -4.442, -4.318], [-1.923, 5.552, -4.318], [-1.923, -1.11, -4.318], [-5.77, -1.11, -1.963], [-7.693, 2.221, -1.963], [-3.846, 2.221, -1.963], [-5.77, 5.552, -1.963], [-7.693, -4.442, -1.963], [-1.923, 5.552, -1.963], [-1.923, -1.11, -1.963], [-3.846, 0.0, -1.178], [-5.77, 3.331, -1.178], [-1.923, 3.331, -1.178], [-3.846, 6.662, -1.178], [-5.77, -3.331, -1.178], [-7.693, 0.0, -1.178], [-1.923, 9.993, -1.178], [-3.846, 0.0, 1.178], [-5.77, 3.331, 1.178], [-1.923, 3.331, 1.178], [-3.846, 6.662, 1.178], [-5.77, -3.331, 1.178], [-7.693, 0.0, 1.178], [-1.923, 9.993, 1.178], [-1.923, 1.11, 1.963], [-3.846, 4.442, 1.963], [-7.693, -2.221, 1.963], [-1.923, 7.773, 1.963], [-3.846, -2.221, 1.963], [-5.77, 1.11, 1.963], [-7.693, 4.442, 1.963], [-1.923, 1.11, 4.318], [-3.846, 4.442, 4.318], [-7.693, -2.221, 4.318], [-1.923, 7.773, 4.318], [-3.846, -2.221, 4.318], [-5.77, 1.11, 4.318], [-7.693, 4.442, 4.318], [-7.693, -4.442, 5.104], [-1.923, 5.552, 5.104], [-5.77, -1.11, 5.104], [-7.693, 2.221, 5.104], [-1.923, -1.11, 5.104], [-3.846, 2.221, 5.104], [-5.77, 5.552, 5.104], [-5.714, 5.511, 7.43], [-1.904, 5.581, 7.433], [-3.875, 2.13, 7.464], [-1.895, -1.075, 7.46], [-7.699, -4.444, 7.473], [-5.721, -1.107, 7.476], [-1.988, 3.347, 8.153], [-5.72, -3.338, 8.203], [-3.828, 6.692, 8.254], [-7.687, 2.148, 7.544], [-5.76, 3.318, 8.307], [-3.804, -0.055, 8.413], [0.049, 0.043, 8.386], [-7.654, -0.124, 8.401], [-3.455, 2.912, 10.012], [-6.73, -3.254, 10.371], [-1.305, -0.81, 10.444], [-6.546, 3.673, 10.511], [-2.453, 4.96, 10.491], [-6.114, 6.0, 10.51], [-3.915, 6.87, 10.654], [-7.812, -1.046, 10.657], [-7.405, -5.688, 10.724], [-3.519, -0.096, 10.771], [-7.102, 1.344, 10.91], [-1.998, 1.629, 11.339], [-1.623, 8.052, 11.863], [-5.102, -2.582, 12.198], [-4.974, 3.204, 12.766], [-5.75, 0.231, 12.478], [-5.826, -4.988, 12.525], [-1.968, 5.474, 12.81], [-7.523, -2.248, 12.868], [-4.608, 6.975, 12.996], [-0.517, 2.131, 13.189], [-7.524, 1.576, 13.484], [-3.17, 1.061, 13.454], [-0.807, -0.594, 14.126], [-3.95, -1.206, 14.005], [-3.954, 5.312, 14.558], [-2.306, 3.313, 14.247], [-6.373, -1.403, 14.717], [-7.399, 3.806, 14.657], [-0.998, 5.674, 15.064], [-6.058, 5.691, 15.363], [-7.664, 1.072, 15.759], [-7.186, -3.809, 16.071], [-4.595, 1.262, 16.064], [-4.279, -2.132, 16.268], [-3.212, 7.341, 16.529], [-2.217, 4.16, 16.437], [-7.776, 3.149, 17.005], [-5.292, 4.778, 18.038], [-1.714, 0.469, 18.091], [-7.447, -0.65, 18.255], [-2.618, 5.62, 18.757], [-6.636, -5.368, 18.61], [-4.493, -0.286, 18.434], [-1.356, 8.391, 18.508], [-5.691, -2.805, 18.514], [-3.477, 2.686, 18.534], [-2.972, -2.484, 18.724], [-0.825, 3.417, 18.68], [-6.192, 1.989, 18.334], [-8.119, 2.868, 21.061], [-4.217, -1.77, 21.824], [-2.456, 3.768, 21.198], [-5.317, 2.977, 20.745], [-1.376, -1.074, 20.472], [-6.942, -2.476, 20.956], [-4.084, 6.322, 21.036], [-0.65, 1.624, 20.794], [-6.147, 0.277, 20.722], [-4.725, -4.508, 20.428], [-3.425, 0.823, 20.765], [-1.32, 6.806, 20.946]]}, "structure_relaxed_in_r2scan": {"lattice_angstrom": [[-1.923, 9.993, 0.0], [-7.693, -6.662, 0.0], [-0.164, 2.062, 40.947]], "species": ["Si", "Pb", "Pb", "Pb", "Pb", "Pb", "Pt", "Pt", "Pt", "Pt", "Pt", "Pt", "Pt", "Si", "Si", "Si", "Si", "Pt", "Si", "Pb", "Pt", "Si", "Pt", "Si", "Si", "Pt", "Pt", "Pt", "Si", "Si", "Si", "Pt", "Si", "Pt", "Pt", "Pt", "Pt", "Si", "Pt", "Si", "Si", "Si", "Si", "Si", "Si", "Si", "Si", "Si", "Si", "Si", "Si", "Si", "Si", "Si", "Si", "Si", "Si", "Si", "Si", "Si", "Si", "Si", "Si", "Si", "Si", "Si", "Si", "Si", "Si", "Si", "Si", "Si", "Si", "Si", "Si", "Si", "Si", "Si", "Si", "Si", "Si", "Si", "Si", "Si", "Si", "Si", "Si", "Si", "Si", "Si", "Si", "Si", "Si", "Si", "Si", "Si", "Si", "Si", "Si", "Si", "Si", "Si", "Si", "Si", "Si", "Si", "Si", "Si", "Si", "Si", "Si", "Si", "Si", "Si", "Si", "Si", "Si", "Si", "Si", "Si", "Si", "Si", "Si", "Si", "Si", "Si", "Si", "Si", "Si", "Pt", "Si", "Si", "Pt", "Si", "Si", "Pt", "Pt", "Pt", "Pt", "Si", "Si", "Pt", "Pt", "Pb", "Pt", "Si", "Pt", "Si", "Si", "Pt", "Si", "Pt", "Pb", "Si", "Pt", "Si", "Pt", "Pt", "Si", "Si", "Pt", "Pb", "Pb", "Pt", "Pb", "Pt", "Si", "Pb", "Pb", "Pb", "Pt", "Pt", "Pt", "Pt", "Pt", "Pt", "Pt", "Pt", "Pt", "Pb", "Pb", "Pb", "Pt", "Pt", "Pt", "Pt", "Pt", "Pt", "Pt", "Pt", "Pt"], "cartesian_positions_angstrom": [[-7.346, -2.721, -18.479], [-3.506, 8.165, -17.827], [-8.706, 3.806, -17.757], [-5.362, 2.792, -18.088], [-4.596, -0.367, -17.803], [-2.506, 4.485, -17.529], [-3.023, 1.796, -16.803], [-5.968, 6.868, -16.339], [-6.599, -1.62, -16.449], [-7.942, -4.041, -16.25], [-3.134, 6.397, -15.575], [-6.73, 3.482, -15.7], [-1.4, 0.104, -15.365], [-8.345, -0.446, -15.387], [-5.935, -3.342, -14.91], [-5.152, 5.138, -15.001], [-2.131, 2.485, -14.73], [-8.886, 1.703, -14.655], [-6.915, -5.809, -14.78], [-4.792, -0.357, -14.494], [-4.443, 3.078, -14.015], [-3.859, 8.221, -14.072], [-7.992, -2.284, -13.873], [-2.678, 4.873, -13.773], [-6.794, 2.218, -13.664], [-3.916, -3.143, -13.408], [-2.72, 0.965, -13.009], [-6.429, -4.539, -12.884], [-1.825, 7.933, -12.4], [-6.749, -1.315, -12.022], [-0.814, 1.797, -11.822], [-4.29, 4.846, -11.822], [-3.668, 2.512, -11.582], [-2.184, -1.455, -11.646], [-5.601, 0.94, -11.787], [-1.556, 5.66, -11.598], [-7.874, 2.809, -11.477], [-6.592, 5.1, -11.404], [-5.374, -2.768, -10.762], [-0.486, -0.141, -10.568], [-7.686, 0.542, -10.574], [-1.765, 3.5, -10.52], [-3.515, 6.59, -10.486], [-4.214, -0.692, -10.557], [-5.688, 3.128, -10.437], [-5.685, -3.276, -8.458], [-3.855, -0.031, -8.289], [-0.024, 0.005, -8.25], [-7.65, 0.07, -8.254], [-1.861, 3.332, -8.202], [-3.802, 6.662, -8.175], [-5.724, 3.326, -8.133], [-7.69, 4.508, -7.527], [-7.6, -2.2, -7.514], [-1.942, 1.101, -7.47], [-3.833, -2.23, -7.448], [-1.887, 7.794, -7.441], [-5.725, 1.097, -7.424], [-3.783, 4.441, -7.435], [-7.693, -2.221, -5.104], [-1.923, 7.773, -5.104], [-5.77, 1.11, -5.104], [-7.693, 4.442, -5.104], [-1.923, 1.11, -5.104], [-3.846, 4.442, -5.104], [-3.846, -2.221, -5.104], [-5.77, -1.11, -4.318], [-7.693, 2.221, -4.318], [-3.846, 2.221, -4.318], [-5.77, 5.552, -4.318], [-7.693, -4.442, -4.318], [-1.923, 5.552, -4.318], [-1.923, -1.11, -4.318], [-5.77, -1.11, -1.963], [-7.693, 2.221, -1.963], [-3.846, 2.221, -1.963], [-5.77, 5.552, -1.963], [-7.693, -4.442, -1.963], [-1.923, 5.552, -1.963], [-1.923, -1.11, -1.963], [-3.846, 0.0, -1.178], [-5.77, 3.331, -1.178], [-1.923, 3.331, -1.178], [-3.846, 6.662, -1.178], [-5.77, -3.331, -1.178], [-7.693, 0.0, -1.178], [-1.923, 9.993, -1.178], [-3.846, 0.0, 1.178], [-5.77, 3.331, 1.178], [-1.923, 3.331, 1.178], [-3.846, 6.662, 1.178], [-5.77, -3.331, 1.178], [-7.693, 0.0, 1.178], [-1.923, 9.993, 1.178], [-1.923, 1.11, 1.963], [-3.846, 4.442, 1.963], [-7.693, -2.221, 1.963], [-1.923, 7.773, 1.963], [-3.846, -2.221, 1.963], [-5.77, 1.11, 1.963], [-7.693, 4.442, 1.963], [-1.923, 1.11, 4.318], [-3.846, 4.442, 4.318], [-7.693, -2.221, 4.318], [-1.923, 7.773, 4.318], [-3.846, -2.221, 4.318], [-5.77, 1.11, 4.318], [-7.693, 4.442, 4.318], [-7.693, -4.442, 5.104], [-1.923, 5.552, 5.104], [-5.77, -1.11, 5.104], [-7.693, 2.221, 5.104], [-1.923, -1.11, 5.104], [-3.846, 2.221, 5.104], [-5.77, 5.552, 5.104], [-5.673, 5.462, 7.39], [-1.898, 5.543, 7.435], [-3.856, 2.099, 7.481], [-1.9, -1.095, 7.465], [-7.71, -4.5, 7.477], [-5.7, -1.135, 7.487], [-1.976, 3.316, 8.186], [-5.712, -3.4, 8.134], [-3.82, 6.67, 8.217], [-7.69, 2.111, 7.554], [-5.752, 3.274, 8.269], [-3.782, -0.075, 8.437], [0.059, -0.001, 8.424], [-7.655, -0.168, 8.387], [-3.371, 3.141, 10.118], [-6.665, -3.217, 10.334], [-1.252, -0.852, 10.549], [-6.614, 3.548, 10.446], [-2.418, 5.16, 10.839], [-6.111, 5.808, 10.174], [-4.039, 6.872, 10.598], [-7.755, -1.019, 10.645], [-7.413, -5.634, 10.738], [-3.484, -0.114, 10.804], [-7.234, 1.298, 11.052], [-2.024, 1.656, 11.293], [-1.793, 7.773, 12.065], [-4.746, -2.739, 11.967], [-4.93, 3.261, 12.736], [-5.71, 0.148, 12.548], [-5.854, -4.91, 12.526], [-1.416, 5.095, 13.018], [-6.838, -2.166, 12.833], [-4.317, 7.066, 13.026], [-0.571, 2.392, 13.073], [-7.54, 1.491, 13.555], [-3.149, 1.071, 13.466], [-0.671, -0.323, 14.058], [-3.953, -1.284, 13.928], [-3.702, 5.406, 14.556], [-2.399, 3.227, 14.443], [-6.649, -1.187, 14.926], [-7.301, 3.865, 14.618], [-1.258, 5.781, 15.346], [-5.914, 5.7, 15.264], [-7.858, 1.237, 15.82], [-7.224, -3.703, 16.117], [-4.612, 1.088, 16.062], [-4.414, -2.17, 16.172], [-3.333, 7.634, 16.463], [-2.315, 4.11, 16.618], [-7.648, 3.366, 16.981], [-4.997, 4.716, 17.992], [-1.658, 0.501, 18.135], [-7.482, -0.567, 18.307], [-2.549, 5.997, 18.711], [-6.703, -5.237, 18.53], [-4.528, -0.316, 18.485], [-1.313, 8.604, 18.482], [-5.775, -2.738, 18.528], [-3.519, 2.433, 18.542], [-3.047, -2.51, 18.639], [-0.938, 3.507, 18.853], [-6.202, 1.992, 18.213], [-8.156, 3.021, 20.993], [-4.277, -1.781, 21.843], [-2.596, 3.837, 21.093], [-5.407, 2.908, 20.69], [-1.406, -1.004, 20.448], [-6.919, -2.458, 21.031], [-4.11, 6.442, 21.007], [-0.623, 1.664, 20.924], [-6.219, 0.256, 20.71], [-4.625, -4.548, 20.216], [-3.471, 0.773, 20.845], [-1.355, 7.024, 21.004]]}}], "notes_on_the_results": {"notes": ["in its cell the two crystals have mixed, so the interface isn't abrupt: the barrier there is that of the mixed layer found, and not of the contact's own crystal and face, and the interface energy includes the heat of that reaction, as far as this thin cell and short search let it go"]}, "run_times": ["structure search with the learned potential PET-MAD, 3 runs (183 to 259 atoms): 702 to 1,038 s each on 16 vCPUs (AMD EPYC, Intel Xeon).", "r²SCAN relaxation in our DFT code (191 atoms): 453 s on 16 vCPUs (AMD EPYC).", "r²SCAN single point in our DFT code (191 atoms): 489 s on 60 vCPUs (AMD EPYC)."]}